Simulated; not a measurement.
{"formula": "RbHoSe2", "space_group": "R-3m", "property": "surface energy and band edges", "of": {"face": "(0 0 0 1)", "termination": "half a plane of Rb, with Se at 2.40 Å beneath it as cut"}, "method": {"name": "r²SCAN+rVV10 on a slab, with HSE06 for the band edges that are marked so", "program": "our DFT code", "known_error": "In our tests on ten faces, ionisation energies were on average 0.4 eV off in HSE06 and 0.8 in r²SCAN, and up to 1.1 and 1.7 too low (MgO), and seven faces' affinities 0.3 and 0.4 eV off on average, and up to 0.9 and 1.2; the surface energy is untested."}, "notes": ["The cut leaves half of one plane on each side, and a face that ends in a whole plane can have very different values.", "The cut breaks 19.9 Rb–Se (3.40 Å) bonds per nm², for the two new faces together.", "The band edges leave out the 4f levels of Ho, which may really lie in the gap and set the ionisation energy or the affinity.", "The slab is bare and stoichiometric. A learned potential (PET-OMat) chose its cut and starting positions, from which r²SCAN+rVV10 relaxed it, with its middle held. A reconstruction may have been missed.", "The remaining notes are on the crystal's structure and ground state.", "Ho is calculated as trivalent, with its 4f electrons held in the core, so their moment and levels are left out. Its PAW file is pslibrary's, regenerated with an added f projector that was set by agreement with VASP.", "The gap in r²SCAN+rVV10 is usually too narrow, but the 4f levels that are left out, above all Pr's and Tb's, can really lie inside a wide gap, and make the real one narrower still."], "caution": "Some of these results are doubtful; see the notes after them.", "structure": {"cell": {"a": 4.168, "c": 23.672}, "sites": [["Rb", "3a", 0, 0, 0], ["Ho", "3b", 0, 0, 0.5], ["Se", "6c", 0, 0, 0.2321]], "relaxed_in": "r²SCAN+rVV10", "starting_structure": "a measured one from the Crystallography Open Database", "slab": {"atoms": 24, "thickness_A": 23.7, "surface_cell": {"a": 4.17, "b": 7.22, "gamma": 90.0}}}, "values": {"surface_energy_J_per_m2": 0.6, "ionisation_energy_eV": 1.7, "electron_affinity_eV": -0.55, "ionisation_energy_hse06_eV": 1.97, "electron_affinity_hse06_eV": -0.75, "tensile_surface_stress_averaged_over_directions_N_per_m": 0.0, "outer_atoms_move_out_from_slab_middle_A": {"Rb": -0.33}}, "ground_state": {"method": "r²SCAN+rVV10", "program": "our DFT code", "energy_above_hull_meV_per_atom": 0, "magnetic_order_without_4f_moments": "none"}, "notes_on_the_results": {"notes": ["The ionisation energy lies outside the usual range, so it may be wrong.", "The slab's lowest empty level lies 1.0 eV below the crystal's conduction band. It isn't counted as a state of the face, since it is bound by under 0.7 eV, if at all, and so probably spreads into the vacuum."]}, "run_times": {"this_property": ["The learned potential PET-OMat, first guess at the structure, which DFT may not use (4 atoms): 10 s on 4 vCPUs (AMD EPYC).", "The learned potential PET-OMat, screening and relaxations of candidate slabs, 3 runs (at most 128 atoms): from 27 s (1 face) to 2.4 min (13 faces) on 16 vCPUs (AMD EPYC), summing to 3.4 min.", "Our DFT code, r²SCAN+rVV10 relaxation in a fixed cell, 6 runs (cell with vacuum): from 9 s (16 atoms, 12 k-points, 4 steps) to 36 s (32 atoms, 4 k-points, 6 steps) on 16 vCPUs, summing to 2.0 min.", "Our DFT code, r²SCAN+rVV10 single point, 6 runs (cell with vacuum): from 10 s (20 atoms, 15 k-points) to 76 s (48 atoms, 9 k-points) on 16 vCPUs, summing to 2.6 min.", "Our DFT code, r²SCAN+rVV10 single point, 6 runs: from 12 s (4 atoms, 120 k-points) to 46 s (20 atoms, 6 k-points, cell with vacuum) on 4 vCPUs (Intel Xeon), summing to 2.8 min.", "Our DFT code, r²SCAN+rVV10 single point with band energies, 3 runs (cell with vacuum): from 28 s (24 atoms, 15 k-points, bands at 26 k-points) to 66 s (48 atoms, 9 k-points, bands at 20 k-points) on 16 vCPUs, summing to 2.2 min.", "Our DFT code, r²SCAN+rVV10 single point with band energies, 2 runs (4 atoms, bands at 1 k-point): 6 s (100 k-points) and 6 s (64 k-points) on 4 vCPUs (Intel Xeon).", "Our DFT code, HSE06 single point with band energies (4 atoms, 100 k-points, bands at 1 k-point): 20 s on 16 vCPUs (AMD EPYC).", "Our DFT code, HSE06 single point, 3 runs (cell with vacuum): from 2.1 min (16 atoms, 6 k-points) to 42 min (32 atoms, 4 k-points) on 16 vCPUs (AMD EPYC), summing to 47 min.", "Together these used 16 vCPU-hours.", "These runs were for 3 cuts of its faces together."]}}